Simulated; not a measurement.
{"formula": "Sr2PdGaN", "space_group": "P2_1/m", "property": "electric field gradients and quadrupole couplings", "method": {"name": "r²SCAN", "program": "dft", "known_error": "In our tests on 74 crystals, 83 quadrupole couplings of various elements lay typically 10% from the measured ones, and within 25% four times in five, though small ones can be far off."}, "notes": ["The gradients are for atoms at rest. Vzz is the tensor's principal value of largest size. A coupling is the size of eQVzz/h, for the isotope's tabulated quadrupole moment Q (Stone, IAEA, INDC(NDS)-0833, 2021). A site's number counts its element's sites in the structure's order."], "caution": "Some of these results are doubtful; see the notes after them.", "structure": {"cell": {"a": 6.89, "b": 4.016, "c": 8.807, "beta": 109.5}, "sites": [["Sr", "2e", 0.1805, 0.25, 0.3734], ["Sr", "2e", 0.2053, 0.25, 0.9665], ["Pd", "2e", 0.6817, 0.25, 0.308], ["Ga", "2e", 0.527, 0.25, 0.7433], ["N", "2e", 0.817, 0.25, 0.8331]], "relaxed_in": "r²SCAN", "starting_structure": "a calculated one from the Alexandria database"}, "values": {"sites": {"Sr1": {"Vzz_1e21_V_per_m2": 5.26, "asymmetry": 0.53, "isotope": "87Sr", "quadrupole_coupling_size_MHz": 38.8, "highest_NQR_line_MHz": 6.32}, "Sr2": {"Vzz_1e21_V_per_m2": 2.21, "asymmetry": 0.81, "isotope": "87Sr", "quadrupole_coupling_size_MHz": 16.3, "highest_NQR_line_MHz": 2.56}, "Pd": {"Vzz_1e21_V_per_m2": null}, "Ga": {"Vzz_1e21_V_per_m2": -14.5, "asymmetry": 0.95, "Vzz_axis": "towards a neighbouring N", "isotope": "69Ga", "quadrupole_coupling_size_MHz": 59.9, "highest_NQR_line_MHz": 34.1}, "N": {"Vzz_1e21_V_per_m2": 2.14, "asymmetry": 0.42, "isotope": "14N", "quadrupole_coupling_size_MHz": 1.06, "highest_NQR_line_MHz": 0.904}}}, "ground_state": {"method": "r²SCAN", "program": "dft", "energy_above_hull_meV_per_atom": 48, "magnetic_order": "none"}, "notes_on_the_results": {"notes": ["In 10²¹ V/m², Vzz comes out as −4.97 (asymmetry 0.08) at Pd. That isn't given as a value, since it's what is left of large parts that cancel, on which our codes have disagreed.", "By Löwdin's projections, Ga's p orbital along the axis of Vzz holds 0.70 electrons, and the two across it 0.65 each on average. These counts move charge from anions to cations, so they compare only between sites with like neighbours, and to about 0.03 electron. In our tests an imbalance of under 0.2 electron followed the gradient poorly.", "At Sr1, Sr2 and N, a coarser mesh of k-points may change the gradient by up to a quarter, or by 0.04 × 10²¹ V/m² where it is small.", "Where the asymmetry is near 1, Vzz's sign and axis say little."]}, "run_times": {"this_property": ["r²SCAN single point with electric field gradients, 2 runs (10 atoms): 19 s (770 k-points) and 41 s (1,764 k-points) on 16 vCPUs (AMD EPYC).", "r²SCAN single point (10 atoms, 384 k-points): 17 s on 16 vCPUs (AMD EPYC).", "Together these used 21 vCPU-minutes."]}}